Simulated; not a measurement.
{"material": "V on InP(110)", "family": "semiconductors under one contact", "design": {"semiconductor": "InP", "face": "(110)", "contact": "V"}, "name": "V on InP(110)", "semiconductor": "InP", "semiconductor_face": "(110)", "contact": "V", "contact_structure": "bcc", "contact_space_group": "Im-3m", "spin": "none, so any magnetic order is left out", "terminating_element": null, "segregated_element": null, "method": "Periodic cells of alternating semiconductor and contact, each with two interfaces and its own orientation of the contact, which takes the strain. The learned potential PET-MAD chose each cell's endings and arrangement. Our DFT code then relaxed all but the semiconductor's middle in r²SCAN (PAW, 480 eV). A barrier joins r²SCAN's Fermi level to the bulk's HSE06 band edges through the electrostatic potential in that middle, with spin–orbit coupling in the valence edge. It and the interface energy are means of the cell's two interfaces. The interface energy is against the bulk semiconductor and the strained contact, whose strain energy is the learned potential's, at the chemical potentials given, which are in the middle of any range that is left free, and against the pure element for any added atoms. That with no reservoir has each cell at the potentials that favour it least, of those that the two crystals allow. A relaxation has settled once its forces are under 0.12 eV/Å and the next step promises under 0.03 eV, or once they are under 0.35 eV/Å and two steps have gained under 0.03 eV.", "check_against_measurements": {"summary": "The calculated electron barriers were compared with 84 published values, for cleanly laid metals and a few silicides on 16 semiconductors, and their difference between two semiconductors under one contact was 0.42 eV off (root mean square), or 0.38 eV without two partly finished cases. Diamond, SiC, GaN and ZnO were then set aside, as their barriers had been 0.6 to 1.2 eV off in separate checks of changing the contact, and on the other eleven it was 0.30 eV off, against 0.58 eV for predicting none, with barriers that were 0.16 eV too low on average, and nearly 0.4 eV on ZnS, ZnTe and CdTe. The difference between two contacts on one III–V crystal was worse than predicting none, and so was that between two nitrides or other such compounds on Si or Ge. On Ge, counting a later comparison, six of the seven contacts that were calculated under 0.35 eV measure 0.49 to 0.60. The ordered alloys, InAs, GaSb, AlSb, AlP, BP, BAs, BeTe, CdSe, the polar faces of CdS, compound contacts on any of these but Si and Ge, hole barriers, interface energies and the effect of changing the face are unchecked.", "properties": {"electron barrier": {"bar": "missed, with an error in a change of 0.42 eV, against a bar of 0.40 and 1.50 for predicting no change, once two partly finished cases are counted", "least_change_taken_as_resolved": "0.45 eV"}}, "failed": {"a barrier's change between two contacts on one III–V crystal": "an error in a change of 0.22 eV, against a bar of 0.40 and 0.17 for predicting no change", "a barrier's change between two nitrides or other such compounds on Si or Ge": "an error in a change of 0.36 eV, against a bar of 0.40 and 0.26 for predicting no change"}}, "notes": ["every interface is clean and at 0 K; the search lets the outer 3 to 4 Å of each crystal mix, which for a reactive metal can take up most or all of the contact, as that may be only 11 Å thick", "the search is short and can miss the lowest arrangement, and the barriers have no image lowering or band bending", "the k-mesh is shifted to leave out the zone's centre, so states at a band's very edge aren't sampled; a negative barrier means that the Fermi level lies in the band, and its size is rough", "VASP supplied the band edges' small steps from the k-mesh to the true extrema, and the spin–orbit shift"], "caution": "Some of these results are doubtful; see the notes after them.", "electron_barrier_eV": 0.28, "hole_barrier_eV": 1.05, "hse06_band_gap_eV": 1.34, "interface_energy_J_per_m2": -0.75, "interface_energy_with_no_reservoir_J_per_m2": -0.44, "values_are": "means over the cells", "cells_without_a_result": 0, "barrier_standard_error_eV": 0.5, "barrier_standard_error_is": "from the difference between a cell's two interfaces", "chemical_potentials_against_the_elements_eV": {"In": -0.38, "P": -0.38, "V": 0.0}, "cells": [{"contact_face": "(110)", "contact_strains_percent": [-1.0, -1.0], "area_angstrom2": 49.3, "formula": "In20P25V53", "electron_barrier_eV": 0.28, "hole_barrier_eV": 1.05, "interface_energy_J_per_m2": -0.75, "rough_electron_barriers_at_the_semiconductors_upper_and_lower_faces_from_the_field_in_its_middle_eV": [-0.22, 0.79], "k_mesh": [4, 4, 1], "largest_force_eV_per_angstrom": 0.042, "relaxation_settled": true, "thickest_mixed_layer_angstrom": 2.2, "contact_atoms": 53, "contact_atoms_over_3.6_angstrom_from_the_semiconductors": 28, "structure_from_the_learned_potential": {"lattice_angstrom": [[4.174, 5.904, 0.0], [-4.174, 5.904, 0.0], [-1.718, -2.61, 36.534]], "species": ["V", "V", "V", "V", "V", "V", "V", "V", "P", "V", "V", "V", "V", "V", "V", "V", "P", "P", "V", "P", "In", "In", "In", "In", "P", "P", "In", "In", "P", "P", "In", "In", "P", "P", "In", "In", "P", "P", "In", "In", "P", "P", "In", "In", "P", "P", "In", "In", "P", "P", "P", "P", "In", "In", "In", "In", "P", "P", "V", "V", "V", "V", "V", "P", "P", "P", "V", "V", "V", "V", "V", "V", "V", "V", "V", "V", "V", "V", "V", "V", "V", "V", "V", "V", "V", "V", "V", "V", "V", "V", "V", "V", "V", "V", "V", "V", "V", "V"], "cartesian_positions_angstrom": [[-0.002, 4.887, -14.261], [-0.001, 1.827, -14.111], [2.143, 6.292, -14.066], [-2.145, 6.29, -14.065], [-0.003, 7.783, -14.048], [2.068, 3.357, -14.056], [-2.074, 3.359, -14.056], [0.0, 10.679, -13.972], [-0.002, 3.507, -12.355], [0.001, 6.229, -12.141], [2.22, 7.79, -12.011], [-2.225, 7.792, -12.006], [2.205, 4.663, -11.843], [-2.204, 4.666, -11.837], [-0.001, 9.039, -11.763], [0.0, 0.266, -11.725], [1.592, 6.406, -10.338], [-1.582, 6.408, -10.335], [0.005, 4.715, -10.208], [0.003, 10.5, -9.9], [1.852, 2.966, -9.202], [-1.848, 2.963, -9.211], [0.008, 5.6, -7.542], [0.005, 11.823, -7.356], [-1.991, 7.312, -7.22], [2.008, 7.316, -7.222], [-2.087, 8.855, -5.218], [-2.087, 2.952, -5.218], [0.0, 10.331, -5.218], [0.0, 4.428, -5.218], [-4.174, 5.904, -3.131], [0.0, 5.904, -3.131], [-2.087, 7.38, -3.131], [2.087, 7.38, -3.131], [-2.087, 8.855, -1.044], [-2.087, 2.952, -1.044], [0.0, 10.331, -1.044], [0.0, 4.428, -1.044], [-4.174, 5.904, 1.044], [0.0, 5.904, 1.044], [-2.087, 7.38, 1.044], [2.087, 7.38, 1.044], [-2.087, 8.855, 3.131], [-2.087, 2.952, 3.131], [0.0, 10.331, 3.131], [0.0, 4.428, 3.131], [-4.174, 5.904, 5.218], [0.0, 5.904, 5.218], [-2.087, 7.38, 5.218], [2.087, 7.38, 5.218], [0.09, 10.337, 7.26], [0.063, 4.417, 7.297], [2.156, 8.746, 7.344], [-1.98, 8.784, 7.35], [-1.124, 5.377, 9.32], [3.303, 5.406, 9.364], [-1.401, 8.153, 9.817], [2.071, 8.166, 9.848], [0.357, 8.148, 11.508], [-1.974, 6.633, 11.566], [2.268, 3.747, 11.581], [2.652, 6.641, 11.589], [-1.535, 3.75, 11.591], [0.405, 5.47, 11.942], [0.397, 10.804, 11.977], [0.359, 2.258, 12.119], [-1.789, 8.15, 13.728], [2.464, 5.193, 13.731], [2.515, 8.151, 13.74], [-1.719, 5.2, 13.736], [0.368, 3.833, 13.85], [0.367, 0.667, 13.849], [0.362, 6.778, 13.854], [0.366, 9.508, 13.882], [0.362, 8.145, 15.979], [0.365, 11.064, 15.968], [2.479, 6.67, 15.919], [-1.749, 6.668, 15.923], [0.366, 2.246, 15.976], [-1.695, 3.727, 15.927], [2.426, 3.724, 15.925], [0.366, 5.235, 15.959], [0.358, 9.627, 18.111], [0.367, 0.764, 18.114], [2.46, 8.149, 18.114], [-1.73, 8.145, 18.134], [0.372, 3.723, 18.11], [-1.722, 5.196, 18.131], [2.452, 5.198, 18.116], [0.362, 6.669, 18.11], [0.349, 11.099, 20.302], [0.387, 2.233, 20.295], [-1.72, 3.744, 20.25], [2.452, 3.694, 20.291], [0.382, 5.196, 20.3], [-1.722, 6.657, 20.319], [2.454, 6.673, 20.254], [0.345, 8.137, 20.29]]}, "structure_relaxed_in_r2scan": {"lattice_angstrom": [[4.174, 5.904, 0.0], [-4.174, 5.904, 0.0], [-1.765, -2.551, 36.347]], "species": ["V", "V", "V", "V", "V", "V", "V", "V", "P", "V", "V", "V", "V", "V", "V", "V", "P", "P", "V", "P", "In", "In", "In", "In", "P", "P", "In", "In", "P", "P", "In", "In", "P", "P", "In", "In", "P", "P", "In", "In", "P", "P", "In", "In", "P", "P", "In", "In", "P", "P", "P", "P", "In", "In", "In", "In", "P", "P", "V", "V", "V", "V", "V", "P", "P", "P", "V", "V", "V", "V", "V", "V", "V", "V", "V", "V", "V", "V", "V", "V", "V", "V", "V", "V", "V", "V", "V", "V", "V", "V", "V", "V", "V", "V", "V", "V", "V", "V"], "cartesian_positions_angstrom": [[0.002, 4.847, -14.285], [0.003, 1.781, -14.13], [2.153, 6.229, -14.06], [-2.14, 6.246, -14.089], [0.005, 7.719, -14.016], [2.093, 3.298, -14.029], [-2.074, 3.286, -14.059], [0.01, 10.63, -13.982], [0.0, 3.464, -12.34], [-0.005, 6.136, -12.129], [2.225, 7.719, -12.04], [-2.212, 7.743, -12.046], [2.199, 4.602, -11.839], [-2.192, 4.598, -11.883], [0.009, 8.971, -11.778], [0.013, 0.235, -11.773], [1.575, 6.362, -10.346], [-1.62, 6.341, -10.362], [-0.006, 4.709, -10.178], [0.001, 10.501, -9.949], [1.878, 2.915, -9.297], [-1.868, 2.911, -9.291], [-0.002, 5.639, -7.539], [0.001, 11.853, -7.34], [-2.009, 7.339, -7.24], [2.009, 7.334, -7.233], [-2.087, 8.855, -5.218], [-2.087, 2.952, -5.218], [0.0, 10.331, -5.218], [0.0, 4.428, -5.218], [-4.174, 5.904, -3.131], [0.0, 5.904, -3.131], [-2.087, 7.38, -3.131], [2.087, 7.38, -3.131], [-2.087, 8.855, -1.044], [-2.087, 2.952, -1.044], [0.0, 10.331, -1.044], [0.0, 4.428, -1.044], [-4.174, 5.904, 1.044], [0.0, 5.904, 1.044], [-2.087, 7.38, 1.044], [2.087, 7.38, 1.044], [-2.087, 8.855, 3.131], [-2.087, 2.952, 3.131], [0.0, 10.331, 3.131], [0.0, 4.428, 3.131], [-4.174, 5.904, 5.218], [0.0, 5.904, 5.218], [-2.087, 7.38, 5.218], [2.087, 7.38, 5.218], [0.089, 10.356, 7.266], [0.053, 4.391, 7.294], [2.121, 8.773, 7.328], [-1.968, 8.832, 7.379], [-0.862, 5.327, 9.428], [4.025, 5.758, 9.417], [-1.442, 8.075, 9.823], [2.045, 8.123, 9.832], [0.342, 8.064, 11.524], [-2.132, 6.546, 11.519], [2.28, 3.691, 11.594], [2.651, 6.566, 11.556], [-1.612, 3.673, 11.607], [0.419, 5.388, 11.935], [0.333, 10.699, 12.011], [0.314, 2.19, 12.133], [-1.82, 8.085, 13.717], [2.434, 5.128, 13.692], [2.473, 8.078, 13.734], [-1.763, 5.13, 13.678], [0.334, 3.76, 13.852], [0.319, 0.606, 13.875], [0.311, 6.706, 13.829], [0.337, 9.429, 13.898], [0.315, 8.097, 15.89], [0.342, 11.006, 15.95], [2.439, 6.644, 15.857], [-1.783, 6.625, 15.889], [0.34, 2.21, 15.98], [-1.734, 3.661, 15.898], [2.401, 3.682, 15.878], [0.336, 5.2, 15.905], [0.315, 9.597, 18.003], [0.351, 0.736, 18.063], [2.437, 8.142, 18.009], [-1.77, 8.132, 18.074], [0.356, 3.723, 18.046], [-1.746, 5.135, 18.08], [2.427, 5.216, 17.999], [0.328, 6.666, 17.974], [0.32, 11.108, 20.186], [0.367, 2.237, 20.189], [-1.753, 3.749, 20.114], [2.422, 3.69, 20.148], [0.354, 5.2, 20.168], [-1.752, 6.654, 20.214], [2.421, 6.682, 20.073], [0.303, 8.146, 20.103]]}}], "notes_on_the_results": {"notes": ["in cell 1 the two interfaces together are rich in the semiconductor's anions, as the search could choose among a face's endings and add atoms; a real contact with fewer to draw on could have another barrier", "at electron barriers under 0.09 eV the Fermi level is inside r²SCAN's own conduction band, whose electrons may hold the barrier up", "in its cell the two crystals have mixed, so the interface isn't abrupt: the barrier there is that of the mixed layer found, and not of the contact's own crystal and face, and the interface energy includes the heat of that reaction, as far as this thin cell and short search let it go", "the search could add or remove atoms at the chemical potentials given, as if from a reservoir, and the interface energy includes what that gained; had the two crystals been their only source, with pure elements left over, the same cells would give −0.44 J/m², or less if those elements reacted in turn"]}, "run_times": ["structure search with the learned potential PET-MAD, 4 runs (98 to 151 atoms): 361 to 833 s each on 16 vCPUs (AMD EPYC, Intel Xeon).", "r²SCAN relaxation in our DFT code (98 atoms): 179 s on 16 vCPUs (AMD EPYC).", "r²SCAN single point in our DFT code (98 atoms): 295 s on 16 vCPUs (AMD EPYC)."]}